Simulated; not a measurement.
{"formula": "ZnTiO3", "space_group": "R-3", "property": "point defect", "of": {"defect": "interstitial H"}, "method": {"name": "r²SCAN supercell at one k-point, searched from several starting structures in PBEsol, corrected for its size, and set against HSE06's band edges, with the energies of the states that are stable or nearly so from a larger supercell of 190 atoms", "program": "VASP 6.6.1, with our DFT code for the band edges and the permittivity, and pydefect 0.10.1 for the correction", "known_error": "Hydrogen's levels were 0.07 eV from measured ones on average in eight semiconductors, though in wide gaps it came out deep where a shallow state is also seen; formation energies were 0.5 eV off for Schottky and Frenkel pairs, nearly all in halides, and a like calculation of neutral oxygen vacancies was 0.8 eV off; those tests had no larger supercell."}, "notes": ["Charges from +1 to −1 were calculated, in a supercell of 80 atoms whose images lie 10.1 Å apart. There, at one mean-value k-point, away from Γ, VASP relaxed 15 defect structures with PBEsol, and then, with r²SCAN, the best at each charge that the defect held. A relaxation stops, often at its first step in the second functional, once it is predicted to gain under 4 meV more in the first or 8 meV in the second, and that gain is counted. One that runs out of steps may have up to 50 meV left. The size correction (after Kumagai and Oba) uses a static permittivity of 20 to 26 by axis.", "Only its likeliest places were calculated, so a lower one may have been missed. Only the nearest neighbours are listed, so longer bonds may be left out. In such a compound of Ti, HSE06's gap may be too wide as well as too narrow, and the levels' depths err with it. The edges' error also passes into the formation energies of charged states, and of those with a shallow or localised carrier.", "The remaining notes are on the crystal's structure and ground state.", "In a wide-gap oxide of Ti, V, Nb, Ta, Mo or W, the gap in r²SCAN is typically 0 to 15% below the measured edge of absorption, by our tests."], "caution": "Some of these results are doubtful; see the notes after them.", "values": {"host_band_gap_eV": 4.77, "stable_charges": [1, -1], "further_charges_may_be_stable": true, "transition_levels": [{"charges": "+1/-1", "above_valence_band_eV": 3.9, "below_conduction_band_eV": 0.87}], "formation_energy_with_fermi_level_at_valence_band_top_eV": {"+1": -1.95, "-1": 5.85}, "formation_energy_with_fermi_level_in_mid_gap_eV": 0.44, "growth_for_these_energies": {"favours_the_defect": "most", "chemical_potentials_from_elements_at_0_K_eV": {"H": -0.71}, "in_equilibrium_with": ["H₂ gas at 1000 K and 1 bar"]}}, "structure": {"cell": {"a": 5.071, "c": 13.874}, "sites": [["Zn", "6c", 0, 0, 0.1395], ["Ti", "6c", 0, 0, 0.3542], ["O", "18f", 0.0163, 0.3702, 0.9209]], "relaxed_in": "r²SCAN", "starting_structure": "a calculated one from the Materials Project"}, "ground_state": {"method": "r²SCAN", "program": "our DFT code", "energy_above_hull_meV_per_atom": 9, "magnetic_order": "none"}, "notes_on_the_results": {"notes": ["Aligned by the mean electrostatic potential, HSE06's valence-band top lies 0.78 eV below r²SCAN's, and its conduction-band bottom 0.54 eV above r²SCAN's, whose gap is 3.45 eV with the supercell's settings. Unless it is said below, a deep level stays put while those edges move, so its depth changes by that edge's shift.", "With r²SCAN, VASP also relaxed the states that are stable or nearly so in a larger supercell, of 190 atoms whose images lie 13.6 Å apart, and corrected them likewise. That changed their energies by +0.02 eV at +1, +0.01 eV at 0, +0.04 eV at 0 with the electron trapped and +0.02 eV at −1. The results include those changes, while the structures, the relaxation that follows a capture and any other state's energy are the first cell's. Counting from the valence-band top, the first cell alone gave (+1/0) at 3.89 eV; (0/−1) at 3.90 eV.", "The level (+1/−1) takes more than one electron at once, but there the charge 0 lies 0.01 eV higher with its electron self-trapped (and its self-interaction taken out), so near that a negative U isn't shown.", "At a charge of +1, it has 1 O at 0.99 Å. At a charge of −1, it has 2 Ti at 1.79 Å.", "The following capture's numbers are only for information, and aren't settled, since one of its two states is never stable. At a charge of 0 the defect can capture a hole from the valence-band top, which frees 3.91 eV. The atoms then move, by 1.6 amu^½ Å in mass-weighted distance, and give 0.84 eV to phonons, so the emission peaks at 3.07 eV. Of that relaxation, 0.30 eV is the correction for the cell's size, mostly for the ions' polarisation beyond it. The motion and its forces are only those within the cell. By the forces that set off that motion, the phonons' mean energy is 70 meV, and so the Huang–Rhys factor is 12. That makes the band 0.57 eV wide at half its height in the cold, and 0.61 eV at 300 K. The two states' parabolas cross 2.8 eV up, which is the classical barrier to capture without light. Any error in HSE06's gap passes into these energies. This capture is at the level (+1/0), 3.91 eV above the valence-band top and 0.86 eV below the conduction-band bottom. That isn't among the levels above, since the state at a charge of 0 misses being stable by 0.01 eV where it comes nearest. In that state the electron traps itself. It is shared by two Ti, which close from 2.91 to 2.75 Å and hold 54% and 28% of its orbital.", "With the Fermi level at the valence-band top, the formation energy is 1.96 eV at a charge of 0. By these runs that charge is never stable.", "H₂ is taken as no richer than at 1000 K and 1 bar, and all else is at 0 K. Steam and hydrogen's other gaseous compounds are counted only as solids at 0 K, so in a crystal that hydrogen reduces easily the true formation energy is higher. With the Fermi level less than 1.95 eV above the valence-band top its energy is below zero, so it would form until it had pushed the Fermi level back.", "The remaining notes are on the crystal's structure and ground state.", "Only estimates put some other structures of this formula higher, so one may still be lower. They rest partly on a stored DFT result in our DFT code's r²SCAN, and partly on structures that a learned potential relaxed, and DFT didn't."]}, "run_times": {"this_property": ["Our DFT code, r²SCAN single point (10 atoms, 98 k-points): 4 s on 4 vCPUs (AMD EPYC 9R14).", "Our DFT code, HSE06 single point with band energies (10 atoms, 4×4×4 k-mesh, bands at 4 k-points): 33 s on 16 vCPUs (AMD EPYC).", "Our DFT code, r²SCAN single point with band energies (10 atoms, 6×6×6 k-mesh, bands at 4 k-points): 7 s on 4 vCPUs (AMD EPYC).", "Our DFT code, r²SCAN DFPT Γ-point phonons, permittivity and Born charges with their ground state (10 atoms, 98 k-points, further k-points of its own for the field's response): 13 s on 16 vCPUs (AMD EPYC).", "pydefect, finite-size charge corrections, 25 runs: 2 to 4 s each on 4 vCPUs, summing to 67 s.", "Its runs, timed or not, include those on the perfect crystal, and any on an element, but not those behind its hull of competing phases."]}}